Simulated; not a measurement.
{"formula": "Ag3SI", "space_group": "R3", "property": "band gap", "method": {"name": "HSE06, without phonons or spin–orbit coupling, but for the values that name the coupling", "program": "dft", "known_error": "In our tests on 80 compounds of Cu or Ag, HSE06 missed the measured gap by 0.35 eV on average, and was usually too narrow."}, "notes": ["HSE06's band edges were sought on its k-mesh, at points where the ground state's bands lie at or near their edges, and where its own levels pointed to a narrower gap. So a place that symmetry doesn't fix is usually taken from those bands, and is only rough.", "The change that spin–orbit coupling makes to the gap is from HSE06 made self-consistent with it.", "Coordinates of k are in the reciprocal axes of the conventional cell.", "The remaining notes are on the crystal's structure and ground state.", "A real form can lie above another if it is made at high pressure or temperature. DFT can also misrank two forms, as r²SCAN puts rutile above anatase, and hcp Co above bcc."], "caution": "The crystal's structure or ground state is in some doubt; see the notes after the results.", "values": {"band_gap_eV": 1.52, "gap_type": "indirect", "valence_top_at": "near k = (0.47, 0.3, 0)", "conduction_bottom_at": "Γ", "least_direct_gap_eV": 1.97, "least_direct_gap_at": "near k = (0, 0, 0.05)", "band_gap_with_spin_orbit_eV": 1.37, "least_direct_gap_with_spin_orbit_eV": 1.84}, "measured": ["Measured on Ag3SI (β, Pm-3m): optical gap 1.11 eV (298 K, annealed, photoacoustic spectroscopy).", "Measured on Ag3SI (α, Im-3m): optical gap 1.47 eV (298 K, quenched, photoacoustic spectroscopy)."], "structure": {"cell": {"a": 6.919, "c": 8.551}, "sites": [["Ag", "9b", 0.0536, 0.4614, 0], ["S", "3a", 0, 0, 0.5562], ["I", "3a", 0, 0, 0.0146]], "relaxed_in": "r²SCAN", "starting_structure": "a measured one from the Crystallography Open Database"}, "ground_state": {"method": "r²SCAN", "program": "dft", "energy_above_hull_meV_per_atom": 31, "band_gap_eV": 0.97, "band_gap_with_spin_orbit_eV": 0.84, "magnetic_order": "none"}, "notes_on_the_results": {"notes": ["The remaining notes are on the crystal's structure and ground state.", "Another structure of this formula, one from the Materials Project in space group P2_1, lies 10 meV per atom below the crystal."]}, "run_times": {"this_property": ["HSE06 single point with band energies, 2 runs (5 atoms, bands at 3 k-points): 12 s (32 k-points) and 26 s (128 k-points) on 16 vCPUs (AMD EPYC).", "HSE06+SOC single point with band energies (5 atoms, 32 k-points, bands at 3 k-points): 70 s on 16 vCPUs (AMD EPYC).", "Together these used 29 vCPU-minutes."]}}